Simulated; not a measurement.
{"formula": "Ta3FeAl2C", "space_group": "Fd-3m", "property": "electric field gradients and quadrupole couplings", "method": {"name": "r²SCAN", "program": "dft", "known_error": "In our tests on 74 crystals, none a known magnet or with a U, 83 quadrupole couplings lay typically 10% from the measured ones, but small ones can be far off, and in four salts with nearly degenerate d orbitals Fe's Mössbauer splittings were mostly 1.6 to 3 times too large."}, "notes": ["The gradients are for atoms at rest. Vzz is the tensor's principal value of largest size. A coupling is the size of eQVzz/h, for the isotope's tabulated quadrupole moment Q (Stone, IAEA, INDC(NDS)-0833, 2021).", "Spin–orbit coupling is left out, which can move the gradients at and beside Ta. In our tests it moved some heavy elements' by next to nothing, and Bi's in Bi₂Se₃ by over half.", "The gradients are those of the magnetic state, whose order, uneven filling of the orbitals or slight distortion can give a site a gradient or an asymmetry that the structure's symmetry forbids. Where it makes a site's atoms differ, the largest is given. An NQR line leaves out the hyperfine field of that order, which would split it.", "The remaining notes are on the crystal's structure and ground state.", "r²SCAN can give a metal moments that are too large, or that the real one lacks, and can choose the wrong order."], "caution": "Some of these results are doubtful; see the notes after them.", "values": {"sites": {"Ta": {"Vzz_1e21_V_per_m2": -24.4, "asymmetry": 0.47, "isotope": "181Ta", "quadrupole_coupling_size_MHz": 1871, "highest_NQR_line_MHz": 392}, "Fe": {"Vzz_1e21_V_per_m2": -3.54, "asymmetry": 0.11}, "Al": {"Vzz_1e21_V_per_m2": 0.92, "asymmetry": 0.0, "Vzz_axis": "at 69° to its shortest bond (to Fe)", "isotope": "27Al", "quadrupole_coupling_size_MHz": 3.27, "highest_NQR_line_MHz": 0.981}, "C": {"Vzz_1e21_V_per_m2": -0.51, "asymmetry": 0.01}}}, "structure": {"origin_choice": 2, "cell": {"a": 11.573}, "sites": [["Ta", "48f", 0.433, 0.125, 0.125], ["Fe", "16c", 0, 0, 0], ["Al", "32e", 0.2073, 0.2073, 0.2073], ["C", "16d", 0.5, 0.5, 0.5]], "relaxed_in": "r²SCAN", "starting_structure": "a guess, made by putting other elements into another crystal's structure, and relaxing or resizing it with learned potentials"}, "ground_state": {"method": "r²SCAN", "program": "dft", "energy_above_hull_meV_per_atom": 0, "magnetic_order": "antiferromagnetic"}, "notes_on_the_results": {"notes": ["Among the atoms of Al, Vzz lies along 4 different directions.", "By Löwdin's projections, Al's p orbital along the axis of Vzz holds 0.82 electrons, and the two across it 0.90 each on average. These counts move charge from anions to cations, so they compare only between sites with like neighbours, and to about 0.03 electron. In our tests an imbalance of under 0.2 electron followed the gradient poorly.", "At Ta, Fe and C, a coarser mesh of k-points may change the gradient by up to a quarter, or by 0.04 × 10²¹ V/m² where it is small."]}, "run_times": {"this_property": ["r²SCAN single point with electric field gradients, 2 runs (28 atoms, spin-polarised): 64 s (5×5×5 k-mesh) and 94 s (7×7×7 k-mesh) on 16 vCPUs (AMD EPYC).", "r²SCAN single point (28 atoms, 6×6×6 k-mesh, spin-polarised): 65 s on 16 vCPUs (AMD EPYC).", "Together these used 59 vCPU-minutes."]}}